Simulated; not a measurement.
{"formula": "BaCa2Ti2O7", "space_group": "I4/mmm", "property": "point defect", "of": {"defect": "O vacancy", "site": ["O", "4e", 0, 0, 0.2989]}, "method": {"name": "r²SCAN supercell at one k-point, searched from several starting structures in PBEsol, corrected for its size, and set against HSE06's band edges", "program": "VASP 6.6.1, with our DFT code for the band edges and the permittivity, and pydefect 0.10.1 for the correction", "known_error": "Seven anion vacancies' levels were 0.6 eV from measured ones on average; formation energies were 0.5 eV off for Schottky and Frenkel pairs, nearly all in halides, and a like calculation of neutral oxygen vacancies was 0.8 eV off."}, "notes": ["In such a compound of Ti, HSE06's gap may be too wide as well as too narrow, and the levels' depths err with it. The edges' error also passes into the formation energies of charged states, and of those with a shallow or localised carrier.", "The remaining notes are on the crystal's structure and ground state.", "The gap in r²SCAN is typically 20 to 30% too narrow, by our tests."], "caution": "Some of these results are doubtful; see the notes after them.", "values": {"host_band_gap_eV": 3.25, "stable_charges": [2, 1, 0], "further_charges_may_be_stable": true, "transition_levels": [{"charges": "+2/+1", "above_valence_band_eV": 3.25, "below_conduction_band_eV": 0.0, "kind": "shallow donor"}, {"charges": "+1/0", "above_valence_band_eV": 3.25, "below_conduction_band_eV": 0.0, "kind": "shallow donor"}], "formation_energy_with_fermi_level_at_valence_band_top_eV": {"+2": -6.48, "+1": -3.23, "0": 0.02}, "formation_energy_with_fermi_level_in_mid_gap_eV": -3.23, "growth_for_these_energies": {"favours_the_defect": "most", "chemical_potentials_from_elements_at_0_K_eV": {"O": -5.22}, "in_equilibrium_with": ["the phases into which the crystal would decompose, in its place", "solid Ca₂TiO₄ (structure by analogy)", "solid CaO from the Materials Project", "solid TiO from the Materials Project"]}, "opposite_growth": {"chemical_potentials_from_elements_at_0_K_eV": {"O": -1.1}, "in_equilibrium_with": ["the phases into which the crystal would decompose, in its place", "O₂ gas at 1000 K and 1 bar"], "adds_to_formation_energy_eV": 4.12}}, "structure": {"cell": {"a": 3.914, "c": 19.777}, "sites": [["Ba", "2a", 0, 0, 0], ["Ca", "4e", 0, 0, 0.1855], ["Ti", "4e", 0, 0, 0.3945], ["O", "2b", 0, 0, 0.5], ["O", "4e", 0, 0, 0.2989], ["O", "8g", 0, 0.5, 0.1052]], "relaxed_in": "r²SCAN", "starting_structure": "a calculated one, made by putting other elements into a structure from the Materials Project or the Crystallography Open Database and relaxing it with the learned potential PET-OMat"}, "ground_state": {"method": "r²SCAN", "program": "our DFT code", "energy_above_hull_meV_per_atom": 26, "magnetic_order": "none"}, "notes_on_the_results": {"notes": ["The perfect crystal gains by a distortion that a defect or a carrier set off in another calculation, so it is probably unstable at 0 K, and these numbers are for the undistorted form.", "Charges from +2 to 0 were calculated, in a supercell of 108 atoms whose images lie 11.7 Å apart. There, at one mean-value k-point, away from Γ, VASP relaxed eight defect structures with PBEsol, and then, with r²SCAN, the best at each charge that the defect held. A relaxation stops, often at its first step in the second functional, once it is predicted to gain under 4 meV more in the first or 8 meV in the second, and that gain is counted. One that runs out of steps may have up to 50 meV left. The size correction (after Kumagai and Oba) uses a static permittivity taken as 37 to over 200 by axis. In our DFT code's perturbation theory with r²SCAN a polar vibration is imaginary, at 28i cm⁻¹, so the crystal has no static permittivity of its own, and that vibration is taken as real and very soft. Of three sites it is on the one that is lowest at a charge of +2, by 0.06 and 0.27 eV in PBEsol. Its other charges were started only there, and on another site its levels may differ.", "Aligned by the mean electrostatic potential, HSE06's valence-band top lies 0.69 eV below r²SCAN's, and its conduction-band bottom 0.44 eV above r²SCAN's, whose gap is 2.12 eV with the supercell's settings. Unless it is said below, a deep level stays put while those edges move, so its depth changes by that edge's shift.", "The level (+2/+1) is shallow: no deeper state of its electron was found by a search that began in PBEsol, and a hydrogen-like model with a calculated band mass of 0.66 free-electron masses binds it by under 0.01 eV. The level (+1/0) is shallow: no deeper state of its electron was found by a search that began in PBEsol, and a hydrogen-like model with a calculated band mass of 0.66 free-electron masses binds it by under 0.01 eV.", "At a charge of +2, its nearest Ti (at first 1.89 Å away) moves about 0.1 Å outwards, and its nearest Ca (at first 2.24 Å away) moves about 0.1 Å outwards.", "These energies put the crystal 26 meV per atom above its competing phases of other formulas, which is within the functional's error, so it is taken as level with them, which narrows the chemical potentials' range or fixes them.", "No run was made at a negative charge, since the search stops where PBEsol shows no level of the defect's own for more electrons, so such a state isn't ruled out.", "O₂ is taken as no richer than at 1000 K and 1 bar, and all else is at 0 K. With the Fermi level less than 3.24 eV above the valence-band top its energy is below zero, so it would form until it had pushed the Fermi level back."]}, "run_times": {"this_property": ["Our DFT code, r²SCAN single point (12 atoms, 64 k-points): 10 s on 4 vCPUs (Intel Xeon Platinum 8259CL).", "Our DFT code, HSE06 single point (12 atoms, 64 k-points): 9.5 min on 16 vCPUs (Intel Xeon 6975P-C).", "Our DFT code, r²SCAN single point with band energies (12 atoms, 144 k-points, bands at 4 k-points): 5 s on 4 vCPUs (AMD EPYC 9R45).", "Our DFT code, r²SCAN DFPT Γ-point phonons, permittivity and Born charges with their ground state (12 atoms, 100 k-points, further k-points of its own for the field's response): 47 s on 4 vCPUs (AMD EPYC 9R45).", "pydefect, finite-size charge corrections, 7 runs: 2 to 4 s each on 4 vCPUs, summing to 21 s.", "Its runs, timed or not, include those on the perfect crystal, and any on an element, but not those behind its hull of competing phases."]}}